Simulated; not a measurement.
{"formula": "MoSi2", "space_group": "I4/mmm", "property": "relaxed structure and ground state", "method": {"name": "SCAN", "program": "VASP 6.6.1", "in_general": "The crystal is relaxed with density functional theory in VASP, a plane-wave PAW code, using SCAN, a meta-GGA functional, with spin. DFT starts from a learned potential's guess (PET-MAD or PET-OMat) where that lies near the starting structure, and from the starting structure too where the guess goes far. A few collinear magnetic orders are tried wherever a moment survives, and the relaxation keeps the starting symmetry unless such an order lowers it. All this is at 0 K, for perfectly ordered crystals, without zero-point energy, spin–orbit coupling, a Hubbard U or long-range dispersion forces. VASP gives the energies, forces and stresses, and our own optimiser moves the atoms and the cell, with the stress corrected for the finite cutoff."}, "values": {"volume_Å3_per_atom": 13.3, "density_g_per_cm3": 6.33, "formation_energy_eV_per_atom": -0.457, "band_gap_eV": 0.0, "magnetic_order": "none"}, "structure": {"cell": {"a": 3.191, "c": 7.833}, "sites": [["Mo", "2a", 0, 0, 0], ["Si", "4e", 0, 0, 0.3355]], "relaxed_in": "SCAN", "starting_structure": "a measured one from the Crystallography Open Database", "before_relaxation": {"space_group": "I4/mmm", "cell": {"a": 3.2, "c": 7.861}, "sites": [["Mo", "2a", 0, 0, 0], ["Si", "4e", 0, 0, 0.333]]}}, "measured": ["Measured at an unlisted temperature: a = 3.200 Å and c = 7.861 Å (Zeitschrift für Physikalische Chemie (Leipzig) 128, 39, 1927; COD 1010282). Cells that old were often given in kX units, and so may be 0.2% too short. The relaxed volume is 0.9% smaller. In the measured cell, the relaxed fractional coordinates put every atom within 0.02 Å of its measured place."], "notes_on_the_results": {"notes": ["Relaxed MoSi₂: space group I4/mmm, 3 atoms in the primitive cell, 13.30 Å³ per atom, 6.33 g/cm³", "Neighbours: Mo has 10 Si (8 at 2.60 and 2 at 2.63 Å) and 4 Mo at 3.19 Å. Si has 5 Si (1 at 2.58 and 4 at 2.62 Å) and 5 Mo (4 at 2.60 and 1 at 2.63 Å).", "Formation energy: −0.457 eV per atom, from bcc Mo (space group Im-3m) and Si (space group Fd-3m).", "Magnetism: no moments. No lower state came from starting with parallel spins.", "Band gap (SCAN): none, so it is a metal. Its electrons could fill whole bands, but these overlap the next by at least 0.76 eV. The density of states at the Fermi level, averaged over about 0.1 eV, is 0.07 per eV per atom."]}, "run_times": {"this_calculation": ["VASP, SCAN single point, 3 runs (3 atoms, light settings): from 17 s (576 k-points) to 31 s (576 k-points, spin-polarised) on 4 vCPUs (Intel Xeon), summing to 69 s.", "The learned potential PET-OMat, finite-difference Hessian to precondition DFT's relaxation, 2 runs (3 atoms): 8 to 12 s each on 4 vCPUs (Intel Xeon).", "VASP, SCAN relaxation (3 atoms, 512 k-points, 3 steps): 50 s on 4 vCPUs (Intel Xeon).", "VASP, SCAN relaxation (3 atoms, 3,087 k-points, 3 steps): 78 s on 16 vCPUs (AMD EPYC).", "VASP, SCAN single point with band energies (3 atoms, 1,125 k-points, bands at 284 k-points): 65 s on 4 vCPUs (Intel Xeon).", "Together these used 34 vCPU-minutes."]}}